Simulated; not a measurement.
{"formula": "Sc6PdP2Se3", "space_group": "C2/m", "property": "optical response and colour of a metal", "method": {"name": "r²SCAN", "program": "dft", "known_error": "In our tests on 21 metals, its reflectance near 633 nm missed the measured one by 4 percentage points in the median, but by 19 to 28 in copper, TiN and AuAl₂, and in an earlier test by 38 in VN."}, "notes": ["The spectrum is that of independent particles, without local fields or spin–orbit coupling. The free electrons' damping isn't calculated, but taken as 0.1 eV. The transitions between bands are smeared by 0.1 eV, and their lifetimes, which would smooth peaks and dips, are left out.", "A reflectance is a flat surface's at normal incidence, and the colour is that of its mirror reflection in daylight. They and ε are means over polarisations. The film is free-standing and has that mean ε, and the sunlight is AM1.5G. The sphere is far smaller than the wavelength, and a value for a range is a mean over photon energy. The dip is the lowest clear local minimum from 390 to 750 nm, and its place is only rough.", "The lowest plasmon is taken as the first energy at which ε₁ rises through zero with an ε₂ under 2, or under 5 if that zero is sharp. The strongest peak of energy loss can lie far higher. Over 8 eV ε₁ often grazes zero, so the plasmon can be many eV wide, and another zero could have counted. Its energy hasn't been tested against measurement."], "values": {"unscreened_plasma_energy_of_free_electrons_eV": 2.67, "least_unscreened_plasma_energy_over_polarisations_eV": 2.19, "polarisation_of_plasmon_and_onset": "in the direction in which the crystal conducts best", "lowest_plasmon_eV": 16.89, "interband_onset_eV": null, "reflectance_percent": {"450 nm": 33, "550 nm": 29, "633 nm": 27, "650 nm": 27}, "permittivity_at_633_nm": {"ε1": 3.7, "ε2": 5.8}, "dip_in_reflectance": {"wavelength_nm": 620, "reflectance_percent": 27}, "interband_ε2": {"0.5 eV": 49, "0.75 eV": 34, "1 eV": 21, "1.25 eV": 11, "1.5 eV": 6.7, "2 eV": 5.7, "3 eV": 8.4, "5 eV": 9.6}, "colour_CIELAB": {"L*": 61, "a*": -1, "b*": -6, "C*": 6}, "sunlight_absorbed_by_an_opaque_piece_percent": 56, "daylight_through_a_10_nm_film_percent": 52, "width_of_hyperbolic_range_eV": 0.0, "absorption_of_a_small_sphere_in_water_um2_per_um3": {"400 to 700 nm": 15, "700 to 1350 nm": 13}, "mean_interband_ε2_from_800_to_2500_nm": 22}, "structure": {"cell": {"a": 16.749, "b": 3.788, "c": 7.718, "beta": 103.64}, "sites": [["Sc", "4i", 0.1676, 0, 0.0996], ["Sc", "4i", 0.1728, 0, 0.5715], ["Sc", "4i", 0.4944, 0, 0.7533], ["Pd", "2a", 0, 0, 0], ["P", "4i", 0.3331, 0, 0.6657], ["Se", "2c", 0, 0, 0.5], ["Se", "4i", 0.3338, 0, 0.1675]], "relaxed_in": "r²SCAN", "starting_structure": "a calculated one from the Alexandria database"}, "ground_state": {"method": "r²SCAN", "program": "dft", "energy_above_hull_meV_per_atom": 77, "magnetic_order": "none"}, "notes_on_the_results": {"notes": ["The free electrons' plasma energy is 2.67 eV (3.0 along b, 2.7 at 3° from c and 2.2 nearly perpendicular to the bc plane). The plasmon is given for light polarised in the direction in which the crystal conducts best. That polarisation's ε₁ first rises through zero at 1.60 eV, but with an ε₂ of 4.7 that is too damped to count as a plasmon. With such a loss a zero counts only if its width is under a fifth of its energy, and this one's width is 0.56 eV. The lowest zero that is sharp, or has little loss, is the plasmon at 16.89 eV.", "Up to 8 eV, the mean ε₂ of the transitions between bands has a local peak of 9.7 at 4.9 eV. For light polarised in the direction in which the crystal conducts best, the ε₂ of the transitions between bands is already over 1 at 0.3 eV, the lowest energy that is looked at, so no onset is given. A clear window, in which it stays under 1 just above the plasmon, is looked for only where the plasmon lies under 5 eV.", "At 633 nm, depending on the polarisation, the reflectance runs from 25 to 31%, a contrast of 5 points by the unrounded values.", "Between 0.5 and 5 eV, a small sphere of it in water absorbs with its most prominent peak at 1.48 eV, where its cross-section for each volume is 23 μm² per μm³ and ε is −2.6 + 5.0i for the polarisation that absorbs most. By 5 eV that cross-section has risen further, to 44. The sphere's plasmon needs ε₁ near −3.5 and a small ε₂.", "From 0.32 eV to 0.84 eV, ε₁ is negative for one polarisation and positive for another, and that is the widest of several such stretches. But to count as hyperbolic it has to be larger in size than ε₂ in both, and no such range is 0.05 eV wide. Within that stretch it comes nearest at 0.72 eV, where ε is −24 + 35i nearly perpendicular to the ab plane and 8.2 + 40i at 4° from a."]}, "run_times": {"this_property": ["r²SCAN single point with independent-particle optics (12 atoms, 288 k-points, 144-point k-mesh for the optics, 176 bands, k·p interpolation between the k-points): 63 s on 16 vCPUs (Intel Xeon)."]}}